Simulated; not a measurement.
{"formula": "CaSn(BO3)2", "space_group": "R-3", "property": "lattice thermal conductivity", "of": {"temperature_K": 600}, "method": {"name": "the phonons' Boltzmann equation with three-phonon, four-phonon and isotope scattering, and wave-like tunnelling between branches, on forces from r²SCAN", "program": "The DFT code, phono3py 4.13 and FourPhonon 1.3, with our own scripts for the force constants", "known_error": "In our test of r²SCAN near 300 K on 44 crystals that are bonded in three dimensions, it lay typically 13% above single crystals' measured values and 50% above polycrystals', and one in ten was off by a factor of 2."}, "notes": ["The conductivity is a mean over directions, for the perfect lattice as it is at 0 K, whether or not that survives to this temperature.", "The force constants were fitted to the forces in 142 randomly displaced supercells, with Born charges found by perturbation theory with r²SCAN.", "The strongest bonds set the cubic forces' share, which says little of a loosely held atom.", "The carriers' medians are weighted by the heat that each mode carries, and that of the free path needn't be the product of the other two. These medians follow whichever modes still carry the heat, so more scattering can raise them.", "Branches are counted from the lowest at each wavevector.", "The phonons' mesh has 1,089 wavevectors, and a listed mode's share of the heat is that of all its equivalent wavevectors together. The modes nearest Γ also stand for the longer waves that the mesh misses, so their shares, and those of the lowest frequencies, depend on the mesh.", "Tunnelling between branches is in the conductivity, and is left out of the shares of the heat and of the medians.", "The grains' walls are taken to scatter every phonon. The values by axis within one grain have the bulk crystal's tunnelling.", "Wavevectors q are in the reciprocal axes of the conventional cell.", "The values leave out spin–orbit coupling.", "The remaining notes are on the crystal's structure and ground state.", "The gap in r²SCAN is typically 20 to 30% too narrow, by our tests."], "values": {"conductivity_W_per_m_K": 5.4, "conductivity_by_axis_W_per_m_K": {"a": 6.3, "b": 6.3, "c": 3.7}, "isotopically_pure_conductivity_W_per_m_K": 5.5, "conductivity_in_100_nm_grains_W_per_m_K": 4.1, "conductivity_by_axis_within_one_100_nm_grain_W_per_m_K": {"a": 4.8, "b": 4.8, "c": 2.6}, "frequency_below_which_heat_is_carried_in_100_nm_grains_cm-1": {"50%": 97, "90%": 228}, "percent_of_heat_by_the_lowest_three_branches_in_100_nm_grains": 80, "lattice_thermal_diffusivity_mm2_per_s": 1.7, "isochoric_heat_capacity_MJ_per_m3_K": 3.18, "heat_carriers": {"median_free_path_nm": 21, "median_speed_km_per_s": 3.5, "median_lifetime_ps": 5.1, "percent_of_heat_capacity_that_carries_half_the_heat": 0.83}, "frequency_below_which_heat_is_carried_cm-1": {"50%": 83, "90%": 206}, "percent_of_heat_by_frequency_cm-1": {"0 to 50": 22, "50 to 100": 40, "100 to 150": 21, "150 to 200": 5, "200 to 250": 5, "250 to 300": 2, "over 300": 4}, "percent_of_heat_by_branch": {"1": 23, "2": 34, "3": 27, "4": 2, "5": 1, "6": 2, "7 to 30": 10}, "modes_that_carry_the_most_heat": [{"branch": 3, "at": "q = (1/11, 0, 0)", "equivalent_wavevectors": 6, "frequency_cm-1": 59, "speed_km_per_s": 8.0, "lifetime_ps": 12, "percent_of_heat": 5.8}, {"branch": 2, "at": "q = (1/11, 0, 0)", "equivalent_wavevectors": 6, "frequency_cm-1": 34, "speed_km_per_s": 4.9, "lifetime_ps": 25, "percent_of_heat": 4.4}, {"branch": 2, "at": "q = (1/11, 0, 1/3)", "equivalent_wavevectors": 6, "frequency_cm-1": 36, "speed_km_per_s": 3.7, "lifetime_ps": 40, "percent_of_heat": 3.6}, {"branch": 3, "at": "q = (0, 0, 1/3)", "equivalent_wavevectors": 2, "frequency_cm-1": 41, "speed_km_per_s": 5.8, "lifetime_ps": 32, "percent_of_heat": 2.8}, {"branch": 1, "at": "q = (0, 1/11, 1/3)", "equivalent_wavevectors": 6, "frequency_cm-1": 38, "speed_km_per_s": 3.8, "lifetime_ps": 27, "percent_of_heat": 2.6}, {"branch": 1, "at": "q = (1/11, 0, 1/3)", "equivalent_wavevectors": 6, "frequency_cm-1": 35, "speed_km_per_s": 3.9, "lifetime_ps": 25, "percent_of_heat": 2.5}, {"branch": 3, "at": "q = (0, 1/11, 1/3)", "equivalent_wavevectors": 6, "frequency_cm-1": 65, "speed_km_per_s": 6.7, "lifetime_ps": 7.1, "percent_of_heat": 2.0}, {"branch": 3, "at": "q = (1/11, 0, 1/3)", "equivalent_wavevectors": 6, "frequency_cm-1": 72, "speed_km_per_s": 6.9, "lifetime_ps": 5.4, "percent_of_heat": 1.7}], "heat_capacity_weighted_anharmonic_linewidth_percent_of_frequency": 2.7, "cubic_forces_at_classical_thermal_displacements_percent_of_harmonic": 19, "four_phonon_percent_of_heat_carrying_phonons_scattering": 9, "tunnelling_percent_of_conductivity": 8}, "structure": {"cell": {"a": 4.868, "c": 16.104}, "sites": [["Ca", "3a", 0, 0, 0], ["Sn", "3b", 0, 0, 0.5], ["B", "6c", 0, 0, 0.2396], ["O", "18f", 0.0292, 0.7331, 0.2419]], "relaxed_in": "r²SCAN", "starting_structure": "a measured one from the Crystallography Open Database"}, "ground_state": {"method": "r²SCAN", "program": "dft", "energy_above_hull_meV_per_atom": 0, "magnetic_order": "none"}, "notes_on_the_results": {"notes": ["The conductivity would be 10% higher without four-phonon scattering, and unchanged in the relaxation-time approximation.", "Our own correction for the longest sound waves, which phono3py's mesh samples poorly, gives 12% of the conductivity.", "Tunnelling isn't calculated again for the mean values without four-phonon scattering, with one isotope of each element and in grains, but is held at 0.42 W/(m K).", "By the fitted force constants, the lowest optical mode at Γ is 170 cm⁻¹, with 46% of its kinetic energy on Ca, 42% on O and 11% on Sn; and the lowest mode of the waves that double the cell, at q = (0, 0, 3/2), is 82 cm⁻¹, moving the atoms mostly perpendicular to c, with 55% of its kinetic energy on Sn and 37% on O.", "A separate calculation of its harmonic spectrum, by frozen waves, found no imaginary mode at its own wavevectors."]}, "run_times": {"this_property": ["Drawing of randomly displaced supercells: 2 s on 4 vCPUs (AMD EPYC).", "r²SCAN single point, 142 runs: from 6 s (30 atoms, 2×2×2 k-mesh) to 24 s (50 atoms, 2×2×2 k-mesh) on 4 vCPUs (AMD EPYC), summing to 33 min.", "r²SCAN single point, 4 runs (50 atoms, 12 k-points): 10 to 12 s each on 16 vCPUs (AMD EPYC), summing to 44 s.", "r²SCAN DFPT permittivity and Born charges with their ground state (10 atoms, 98 k-points, further k-points of its own for the field's response): 7 s on 16 vCPUs (AMD EPYC).", "phono3py and FourPhonon, phonon Boltzmann transport with three-phonon scattering and randomly sampled four-phonon processes, after a fit of force constants to given forces (10 atoms, 1,089 three-phonon q-points): 4.1 min on 16 vCPUs (Intel Xeon).", "Together these used 3.5 vCPU-hours."]}}